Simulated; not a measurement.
{"formula": "La2NiZn3Ga4", "space_group": "P-4m2", "property": "orbital make-up of the electronic states", "method": {"name": "r²SCAN, with Löwdin's projections of the states", "program": "our DFT code", "known_error": "In our tests on 61 crystals, our DFT code and VASP agreed within 0.05 eV on a centre and 1 point on a share nine times in ten, but another choice of orbitals often changes a share by 10 to 60% of itself, and typically moves a centre by 0.1 eV, or by 0.3 for an early metal's d and 0.7 for a metal's p."}, "notes": ["Our DFT code projects the states on free atoms' orbitals, made orthogonal by Löwdin's method, and our own script averages over energy, so counts and shares are approximate.", "A shell's centre is the mean energy of the middle 80% of its filled states, over all its element's atoms, and its marks are the means around their 10% and 90% points. Its count includes its share of the bonds, so a formally empty shell has one too.", "In our tests against measurement (in arXiv:1505.05245 and arXiv:2007.11150), r²SCAN put the d states of Zn and Cd 1.6 to 3.2 eV too high.", "Energies are from the Fermi level, and states are counted down to −12 eV, or −17 for La 5d, Zn 3d, Ga 4s and Ga 4p. A shell may have gaps between its marks, so its centre is a mean and needn't be a level. Weight in a distant band can pull a mark far out, and the centre too.", "Densities of states are of both spins, and are converged to about 5%, except beside narrow peaks and in dips. Those at the Fermi level are averaged over about 0.1 eV, so beside a steep edge they take in its tail.", "The rest of the states lies in shells that aren't named, such as most elements' outer s, or in no orbital, as between the atoms. Most metals' empty p shells aren't projected on, so their neighbours' counts and shares take in part of that weight.", "The d shell of La is wide enough to take in part of the neighbours' states, so its weight in the filled states and at the Fermi level can be too high.", "The f shell of La is empty in the free atom, so its count is mixed in from other states, and its weight in the filled states and at the Fermi level depends much on the projection."], "values": {"filled_shells": {"La 5d": {"electrons_per_atom": 2.3, "centre_eV": -2.25, "lower_mark_eV": -6.9, "upper_mark_eV": -0.3}, "La 4f": {"electrons_per_atom": 0.2, "centre_eV": -1.58, "lower_mark_eV": -4.9, "upper_mark_eV": -0.2}, "Ni 3d": {"electrons_per_atom": 8.9, "centre_eV": -1.54, "lower_mark_eV": -2.4, "upper_mark_eV": -0.6}, "Zn 3d": {"electrons_per_atom": 9.9, "centre_eV": -7.55, "lower_mark_eV": -7.9, "upper_mark_eV": -7.2}, "Ga 4s": {"electrons_per_atom": 1.3, "centre_eV": -6.41, "lower_mark_eV": -8.9, "upper_mark_eV": -2.4}, "Ga 4p": {"electrons_per_atom": 2.6, "centre_eV": -2.62, "lower_mark_eV": -7.0, "upper_mark_eV": -0.5}}, "states_at_the_fermi_level_per_eV_per_atom": 0.43, "mean_states_per_eV_per_atom_in_ranges_from_the_fermi_level": {"−1.5 to 0 eV": 0.73, "−0.3 to 0 eV": 0.54, "0 to 0.3 eV": 0.4, "0 to 1.5 eV": 0.32}, "shares_at_the_fermi_level_percent": {"La 5d": 33, "Ga 4p": 32, "Ni 3d": 17, "La 4f": 4, "Ga 4s": 4, "Zn 3d": 1, "the rest": 9}, "states_at_the_fermi_level_per_eV_per_atom_of_its_element": {"La 5d": 0.72, "La 4f": 0.083, "Ni 3d": 0.74, "Zn 3d": 0.015, "Ga 4s": 0.039, "Ga 4p": 0.35}}, "structure": {"cell": {"a": 4.289, "c": 10.317}, "sites": [["La", "2g", 0, 0.5, 0.2412], ["Ni", "1a", 0, 0, 0], ["Zn", "1b", 0.5, 0.5, 0], ["Zn", "2g", 0, 0.5, 0.6377], ["Ga", "1c", 0.5, 0.5, 0.5], ["Ga", "1d", 0, 0, 0.5], ["Ga", "2g", 0, 0.5, 0.8809]], "relaxed_in": "r²SCAN", "starting_structure": "a calculated one from the Alexandria database"}, "ground_state": {"method": "r²SCAN", "program": "our DFT code", "energy_above_hull_meV_per_atom": 45, "magnetic_order": "none"}, "notes_on_the_results": {"notes": ["Within 1.5 eV of the Fermi level the density of states, per eV and atom and averaged over about 0.1 eV, is highest (1.13) at −1.35 eV. It stays above half of that from −2.33 to −0.18 eV, which reaches beyond those 1.5 eV. Within 1.5 eV of the Fermi level it is lowest (0.15) at +1.20 eV."]}, "run_times": {"this_property": ["Our DFT code, r²SCAN single point with density of states (10 atoms, 256 k-points, 1,575-point k-mesh for the density of states): 38 s on 16 vCPUs (AMD EPYC)."]}}